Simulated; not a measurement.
{"formula": "Rb2AgTaS4", "space_group": "Fddd", "property": "band gap under pressure", "method": {"name": "r²SCAN+rVV10, from cells of slightly less and more volume with the shape and atoms relaxed, at 0 K", "program": "dft", "known_error": "In our tests of r²SCAN on nine mostly stiff crystals without moments, the gap's dE/d ln V was on average 1.0 eV from the measured one and its dE/dP 7 meV per GPa, though a soft crystal's error per GPa can be many times that."}, "notes": ["The slopes leave out spin–orbit coupling, which can change them.", "The remaining notes are on the crystal's structure and ground state.", "r²SCAN+rVV10 puts Cu's and Ag's filled d levels too high, so such a compound's gap is typically 0.6 to 1.1 eV too narrow, and can close."], "caution": "Some of these results are doubtful; see the notes after them.", "values": {"gap_slope_with_pressure_meV_per_GPa": -11.0, "gap_slope_with_log_volume_eV": 0.21, "least_direct_gap_slope_with_log_volume_eV": 0.23, "hydrostatic_bulk_modulus_GPa": 19.3}, "structure": {"origin_choice": 2, "cell": {"a": 5.923, "b": 13.451, "c": 23.282}, "sites": [["Rb", "16g", 0.125, 0.125, 0.4443], ["Ag", "8a", 0.125, 0.125, 0.125], ["Ta", "8b", 0.125, 0.125, 0.625], ["S", "32h", 0.09, 0.274, 0.9322]], "relaxed_in": "r²SCAN+rVV10", "starting_structure": "a measured one from the Crystallography Open Database"}, "ground_state": {"method": "r²SCAN+rVV10", "program": "dft", "energy_above_hull_meV_per_atom": 0, "band_gap_eV": 2.81, "band_gap_with_spin_orbit_eV": 2.79, "magnetic_order": "none"}, "notes_on_the_results": {"notes": ["With 2% less and more volume (steps of 0.02 in ln V), and the shape and atoms relaxed, the pressure changes by +0.41 and −0.36 GPa, which is a bulk modulus of 19.3 GPa. Each 1% of volume changes a by 0.14%, b by 0.44% and c by 0.42%.", "The r²SCAN+rVV10 gap changes by −4 meV when squeezed and by +4 meV when stretched, so dE/d ln V is 0.21 eV and dE/dP is −11.0 meV per GPa.", "The gap stays direct, so the least direct gap has nearly the same slope.", "A slope of under 1 eV in the volume is within the method's error, so even its sign is unsure."]}, "run_times": {"this_property": ["r²SCAN+rVV10 relaxation in a fixed cell, 6 runs (16 atoms, 120 k-points): from 13 s (1 step) to 29 s (4 steps) on 16 vCPUs (AMD EPYC), summing to 2.2 min.", "r²SCAN+rVV10 single point with band energies, 3 runs (16 atoms, 20 k-points, bands at 27 k-points): 9 to 13 s each on 16 vCPUs (AMD EPYC), summing to 32 s.", "Together these used 44 vCPU-minutes."]}}